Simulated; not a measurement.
{"formula": "KMnP4O12", "space_group": "C2/m", "property": "band gap", "method": {"name": "HSE06, without phonons or spin–orbit coupling", "program": "dft", "known_error": "In our tests on 44 magnetic insulators of 3d metals, HSE06 missed the measured gap, mostly an edge of absorption, by 0.7 eV on average, and was usually too wide."}, "notes": ["Whether the gap is direct is judged in the zone of the magnetic cell, which is twice as large as the crystal's primitive cell and folds its bands.", "Excitations within a partly filled d shell can absorb light far below this gap.", "The remaining notes are on the crystal's structure and ground state.", "r²SCAN+U can choose the wrong magnetic order, or give one to a crystal that really has none."], "values": {"band_gap_eV": 3.62, "gap_type": "direct", "least_direct_gap_eV": 3.62, "sizes_of_the_largest_moments_within_atomic_spheres_μB": {"Mn": 3.33}}, "structure": {"cell": {"a": 16.598, "b": 12.298, "c": 5.267, "beta": 101.58}, "sites": [["K", "4i", 0.0964, 0, 0.7293], ["Mn", "4e", 0.25, 0.25, 0], ["P", "8j", 0.0763, 0.2211, 0.1735], ["P", "8j", 0.1875, 0.3807, 0.4854], ["O", "4g", 0, 0.2843, 0], ["O", "4i", 0.3481, 0, 0.5778], ["O", "8j", 0.0499, 0.1224, 0.2896], ["O", "8j", 0.106, 0.3132, 0.3858], ["O", "8j", 0.14, 0.2075, 0.0058], ["O", "8j", 0.2093, 0.3714, 0.7757], ["O", "8j", 0.2476, 0.1447, 0.6639]], "relaxed_in": "r²SCAN+U (U = 1.7 eV on Mn)", "starting_structure": "a calculated one from the Materials Cloud three-dimensional crystals database, as copied in the data set Massive Atomic Diversity"}, "ground_state": {"method": "r²SCAN+U", "program": "dft", "energy_above_hull_meV_per_atom": 0, "band_gap_eV": 1.97, "magnetic_order": "antiferromagnetic"}, "run_times": {"this_property": ["HSE06 single point with band energies (72 atoms, 6 k-points, bands at 5 k-points, spin-polarised): 2.5 min on 32 vCPUs (AMD EPYC)."]}}